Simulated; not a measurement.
{"formula": "KAg2PS4", "space_group": "I-42m", "property": "the band gap as a Kohn–Sham gap plus an explicit derivative discontinuity", "method": {"name": "the GLLB-SC potential, starting from the crystal as relaxed in r²SCAN", "program": "GPAW 26.7.0", "run_in": "GLLB-SC", "in_general": "Kuisma and colleagues' potential (2010) models exact exchange, and jumps when an electron is added. It runs self-consistently on the ground state's structure, in any antiferromagnetic order, without spin–orbit coupling. Against measured gaps (Tran and Blaha's list, 2017), at measured cells, ours err by 0.35 eV without bias for 29 common s–p semiconductors. They average 0.8 eV too high for 19 wide-gap insulators, and 0.9 too low for four copper(I) compounds. GPAW gives the levels and the discontinuity, and our own scripts find the band edges. Any check in JDFTx uses pseudopotentials from an atomic solver of our own, since it can't read GPAW's files."}, "structure": {"cell": {"a": 6.632, "c": 8.247}, "sites": [["K", "2a", 0, 0, 0], ["Ag", "4d", 0, 0.5, 0.25], ["P", "2b", 0, 0, 0.5], ["S", "8i", 0.1813, 0.1813, 0.3601]], "relaxed_in": "r²SCAN", "starting_structure": "a measured one from the Crystallography Open Database"}, "values": {"band_gap_in_GLLB-SC_in_eV": 2.23, "excess_of_the_least_direct_gap_over_the_band_gap_in_GLLB-SC_in_eV": 0.78}, "notes_on_the_results": {"notes": ["Band gap in GLLB-SC, by GPAW, on the structure that r²SCAN gave: 2.23 eV, indirect, from the zone-boundary point k = (0, 0, 1) to Γ. The least direct gap is 3.01 eV, at the zone-boundary point k = (0, 0, 1). Here k is in the reciprocal axes of the conventional cell.", "The Kohn–Sham levels lie 1.57 eV apart, and the derivative discontinuity raises the empty ones by 0.66 eV.", "Band gap in r²SCAN itself, by our DFT code in the ground state: 1.61 eV, indirect, from the zone-boundary point k = (0, 0, 1) to Γ."]}, "run_times": {"this_calculation": ["GPAW, GLLB-SC ground state and band-edge search (8 atoms, 75 k-points): 60 s on 16 vCPUs (Intel Xeon)."]}}